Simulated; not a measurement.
{"material": "amorphous Sb₁₇Ge₅Se₇₈", "nominal_atomic_percent": {"Ge": 5.0, "Sb": 17.0, "Se": 78.0}, "how_its_cells_were_made": "A learned potential (a NEP) cooled 6 melts of about 100 atoms (starting temperature 1200 K) at 0.7 K/ps, under 0.3 GPa, and another, PET-MAD, annealed them. VASP, in r²SCAN+rVV10 without spin, then relaxed each glass's atoms and volume at 0 K. The melts were cooled under a load, which was chosen to bring six trial glasses near their measured densities. So fast a quench leaves more disorder than a real glass has, and the composition may really crystallise or unmix.", "cell": "Number 6 of 6. One cell's values scatter about the glass's.", "atoms_in_the_cell": {"Ge": 5, "Sb": 16, "Se": 76}, "structure": {"method": "A learned potential's quench, last relaxed in r²SCAN+rVV10 by our DFT code.", "cubic_cell_side_angstrom": 14.416, "positions_angstrom": {"Ge": [[5.19, 3.88, 13.0], [0.3, 10.42, 5.59], [12.43, 12.37, 7.69], [4.93, 11.8, 1.39], [14.33, 14.36, 2.57]], "Sb": [[12.4, 11.56, 11.26], [12.11, 4.86, 8.64], [1.18, 5.19, 1.72], [7.12, 2.58, 1.7], [10.03, 9.66, 7.79], [1.78, 0.71, 8.16], [6.83, 6.95, 5.54], [5.07, 12.77, 8.9], [9.59, 3.67, 13.33], [12.1, 12.22, 3.94], [6.17, 8.84, 8.91], [3.5, 9.25, 5.87], [3.2, 0.4, 2.02], [2.13, 8.52, 2.16], [12.7, 3.45, 0.29], [9.3, 13.33, 8.71]], "Se": [[9.16, 10.95, 9.84], [6.33, 11.8, 13.82], [12.97, 1.9, 6.28], [0.67, 13.62, 12.53], [1.94, 10.12, 14.01], [10.53, 12.57, 6.25], [6.71, 5.74, 10.55], [0.51, 12.15, 10.62], [2.82, 4.45, 10.28], [9.92, 12.01, 2.49], [14.21, 7.34, 2.2], [0.67, 1.17, 0.74], [12.73, 9.62, 4.64], [3.42, 5.37, 12.44], [11.41, 6.11, 4.56], [1.21, 8.78, 7.03], [5.13, 6.41, 3.61], [11.93, 13.99, 9.33], [6.49, 1.02, 14.14], [12.92, 13.37, 13.33], [4.02, 10.37, 8.82], [6.56, 4.77, 0.35], [2.22, 10.94, 4.3], [4.31, 1.74, 13.61], [2.12, 6.38, 9.23], [5.11, 6.82, 7.55], [7.24, 9.89, 6.82], [6.91, 12.6, 7.05], [6.49, 0.74, 7.14], [10.06, 7.31, 11.32], [13.66, 2.78, 8.37], [1.71, 0.2, 4.12], [4.08, 2.79, 2.66], [9.73, 7.3, 9.0], [0.19, 7.16, 10.44], [13.12, 9.28, 12.51], [14.03, 3.39, 4.75], [7.85, 4.61, 5.0], [4.83, 11.09, 12.12], [2.24, 3.09, 7.09], [8.43, 3.48, 8.33], [3.04, 0.88, 10.44], [9.56, 1.98, 0.91], [12.23, 0.46, 3.5], [14.34, 12.7, 6.34], [8.56, 10.7, 3.87], [7.84, 7.06, 12.12], [10.22, 3.45, 9.83], [9.7, 10.44, 13.4], [3.01, 6.95, 4.5], [5.38, 13.36, 3.06], [13.27, 5.3, 10.93], [8.27, 7.43, 1.99], [10.96, 5.46, 0.17], [5.04, 1.99, 4.71], [8.06, 14.41, 10.8], [2.74, 12.26, 0.49], [9.53, 8.61, 3.82], [12.25, 4.2, 3.47], [4.47, 3.45, 6.45], [3.62, 13.72, 6.98], [0.35, 4.65, 13.76], [7.18, 9.14, 0.99], [9.9, 5.12, 6.09], [11.65, 9.58, 14.33], [8.73, 1.55, 6.96], [1.1, 1.52, 11.57], [10.0, 14.15, 12.1], [12.69, 10.21, 8.67], [3.22, 6.55, 0.84], [13.98, 12.01, 2.19], [6.6, 3.45, 11.12], [3.84, 9.14, 12.94], [9.66, 12.78, 14.0], [5.09, 9.58, 2.28], [11.88, 2.63, 12.39]]}}, "density": {"method": "The volume that VASP's r²SCAN+rVV10 gave after the learned potential's quench.", "known_error": "It was about 4% under the measured density in 32 chalcogenide glasses and films.", "g_per_cm3": 4.61}, "thermal_conductivity": {"method": "Calculated by the harmonic theory of Allen and Feldman, in r²SCAN+rVV10 without spin, by our plane-wave PAW DFT code. That relaxed the cell's atoms again at its volume, to 0.003 eV/Å, and found its force constants by perturbation theory, at 300 eV and Γ. They were interpolated to 4×4×4 wavevectors. The long-ranged forces of the Born charges are left out in this cell, where the filled and empty levels at that k-point, which may be a defect's, lie within 0.5 eV, and the levels there are smeared by 0.05 eV. A mode's diffusivity sums its couplings to the others by the heat flux, and we gave that sum's delta function a Gaussian's standard deviation of 0.35 meV, which is four spacings of the lower half of the modes. The modes have Bose–Einstein statistics, and the structure is frozen at every temperature. Anharmonicity, the long free paths of sound waves, any electrons' heat and a film's interfaces are left out.", "known_error": "It usually reads low, and it failed its check on changes. For about 35 chalcogenide glasses and films at room temperature, it gave a median of about 0.75 of the measured value, and 0.6 to 1.15 for eight in ten. Most bulk selenides read about 0.7, as did Ge₂Sb₂Te₅, the best-measured film, while one laboratory's films and two Te-rich glasses mostly read high. It followed the changes among bulk Ge–Ga–Se glasses, but among like tellurides it did worse than assuming none. Other temperatures are unchecked, and many such glasses soften or crystallise below 600 K.", "cautions": ["Some of these results are doubtful; see the notes after them."], "at_300_k_w_per_m_k": 0.128, "along_x_y_and_z_at_300_k_w_per_m_k": [0.15, 0.109, 0.124], "by_temperature_w_per_m_k": {"100 K": 0.119, "150 K": 0.124, "200 K": 0.126, "250 K": 0.127, "300 K": 0.128, "400 K": 0.128, "500 K": 0.129, "600 K": 0.129}, "notes_on_the_results": {"cautions": ["In this cell, some interpolated modes away from Γ are imaginary, and are left out."]}}, "run_times": ["r²SCAN+rVV10 relaxation, perturbation theory and Allen–Feldman sums in our DFT code (97 atoms): 882 s on 16 vCPUs (AMD EPYC)."]}